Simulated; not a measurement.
{"formula": "Cs2Pb2Te2Se", "space_group": "C2/m", "property": "orbital make-up of the electronic states", "method": {"name": "r²SCAN+rVV10, with Löwdin's projections of the states", "program": "our DFT code", "known_error": "In our tests on 61 crystals, our DFT code and VASP agreed within 0.05 eV on a centre and 1 point on a share nine times in ten, but another choice of orbitals often changes a share by 10 to 60% of itself, and typically moves a centre by 0.1 eV, or by 0.3 for an early metal's d and 0.7 for a metal's p."}, "notes": ["Our DFT code projects the states on free atoms' orbitals, made orthogonal by Löwdin's method, and our own script averages over energy, so counts and shares are approximate.", "A shell's centre is the mean energy of the middle 80% of its filled states, over all its element's atoms, and its marks are the means around their 10% and 90% points. Its count includes its share of the bonds, so a formally empty shell has one too.", "Energies are from the valence-band top, and states are counted down to −17 eV. A shell may have gaps between its marks, so its centre is a mean and needn't be a level. Weight in a distant band can pull a mark far out, and the centre too.", "The shares of the highest filled and the lowest empty state are means over any states that are degenerate with them. Those within 0.3 eV can differ, since a flatter band nearby can outweigh that state.", "The rest of the states lies in shells that aren't named, such as most elements' outer s, or in no orbital, as between the atoms. Most metals' empty p shells aren't projected on, so their neighbours' counts and shares take in part of that weight.", "The empty d shell of Cs isn't projected on, so the other atoms' shares take in part of that weight.", "These states are calculated without spin–orbit coupling, which would split Cs 5p, Pb 6p, Se 4p and Te 5p.", "The remaining notes are on the crystal's structure and ground state.", "Without spin–orbit coupling, the gap in r²SCAN+rVV10 of a compound of Pb, Bi or Po can be far wider than the real one, as it is in PbTe and Bi₂Te₃.", "With spin–orbit coupling a gap in r²SCAN+rVV10 is usually too narrow, so it needn't be nearer the real one than the gap without."], "values": {"filled_shells": {"Cs 5p": {"electrons_per_atom": 6.0, "centre_eV": -9.36, "lower_mark_eV": -9.6, "upper_mark_eV": -9.2}, "Pb 6s": {"electrons_per_atom": 1.9, "centre_eV": -8.07, "lower_mark_eV": -11.1, "upper_mark_eV": -2.6}, "Pb 6p": {"electrons_per_atom": 1.9, "centre_eV": null, "lower_mark_eV": null, "upper_mark_eV": -1.7}, "Te 5s": {"electrons_per_atom": 1.8, "centre_eV": -10.78, "lower_mark_eV": -11.6, "upper_mark_eV": -8.0}, "Te 5p": {"electrons_per_atom": 4.6, "centre_eV": -2.13, "lower_mark_eV": -4.1, "upper_mark_eV": -0.9}, "Se 4p": {"electrons_per_atom": 4.9, "centre_eV": -2.12, "lower_mark_eV": -4.7, "upper_mark_eV": -1.3}}, "shares_within_0.3_eV_of_the_valence_band_top_percent": {"Te 5p": 57, "Pb 6s": 19, "Se 4p": 15, "Pb 6p": 4, "the rest": 4}, "shares_within_0.3_eV_of_the_conduction_band_bottom_percent": {"Pb 6p": 64, "Te 5p": 11, "Te 5s": 5, "Se 4p": 1, "Pb 6s": 1, "the rest": 18}, "shares_of_the_highest_filled_state_percent": {"Te 5p": 58, "Pb 6s": 19, "Se 4p": 17, "Pb 6p": 2, "the rest": 3}, "shares_of_the_lowest_empty_state_percent": {"Pb 6p": 64, "Te 5p": 10, "Te 5s": 4, "Pb 6s": 1, "Se 4p": 1, "the rest": 20}}, "structure": {"cell": {"a": 15.085, "b": 5.712, "c": 8.272, "beta": 121.92}, "sites": [["Cs", "4i", 0.45, 0, 0.6924], ["Pb", "4i", 0.2084, 0, 0.1061], ["Te", "4i", 0.1863, 0, 0.7163], ["Se", "2a", 0, 0, 0]], "relaxed_in": "r²SCAN+rVV10", "starting_structure": "a calculated one from the Alexandria database"}, "ground_state": {"method": "r²SCAN+rVV10", "program": "our DFT code", "energy_above_hull_meV_per_atom": 55, "magnetic_order": "none"}, "notes_on_the_results": {"notes": ["Part of Pb 6p lies far down, among the s bands, which pull its lower mark down to −10.8 eV, and can pull its centre too, which comes out at −3.63 eV, so neither is given as a value.", "The highest energy at which Cs 5p holds most of the states is −9.12 eV, and the next band begins 0.20 eV above that."]}, "run_times": {"this_property": ["Our DFT code, r²SCAN+rVV10 single point with density of states (7 atoms, 6×6×6 k-mesh, 12×12×12 k-mesh for the density of states): 69 s on 16 vCPUs (Intel Xeon)."]}}